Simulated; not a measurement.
{"formula": "DySnGe", "space_group": "Cmcm", "property": "electric field gradients and quadrupole couplings", "method": {"name": "r²SCAN", "program": "our DFT code", "known_error": "In our tests on 74 crystals, 83 quadrupole couplings of various elements lay typically 10% from the measured ones, and within 25% four times in five, though small ones can be far off."}, "notes": ["The gradients are for atoms at rest. Vzz is the tensor's principal value of largest size. A coupling is the size of eQVzz/h, for the isotope's tabulated quadrupole moment Q (Stone, IAEA, INDC(NDS)-0833, 2021).", "Spin–orbit coupling is left out, which can move the gradients at and beside Sn. In our tests it moved some heavy elements' by next to nothing, and Bi's in Bi₂Se₃ by over half.", "In our tests on five metals of lanthanides with 4f in the core, each relaxed in both codes, our DFT code's and VASP's gradients at atoms other than the lanthanide and Pt differed by up to a quarter, and small ones and their asymmetries by more.", "Any hyperfine field from the 4f moments of Dy is left out.", "The remaining notes are on the crystal's structure and ground state.", "Dy is calculated as trivalent, with its 4f electrons held in the core, so their moment and levels are left out. Its PAW file is pslibrary's, regenerated with an added f projector that was set by agreement with VASP.", "The ground state's values with spin–orbit coupling are our DFT code's without it, plus the changes that VASP finds in r²SCAN, since our DFT code can't add it with our PAW files that hold 4f electrons in the core."], "caution": "Some of these results are doubtful; see the notes after them.", "values": {"sites": {"Dy": {"Vzz_1e21_V_per_m2": null}, "Sn": {"Vzz_1e21_V_per_m2": -17.7, "asymmetry": 0.14}, "Ge": {"Vzz_1e21_V_per_m2": -10.9, "asymmetry": 0.63, "Vzz_axis": "along a", "isotope": "73Ge", "quadrupole_coupling_size_MHz": 51.8, "highest_NQR_line_MHz": 8.34}}}, "structure": {"cell": {"a": 4.237, "b": 16.592, "c": 4.028}, "sites": [["Dy", "4c", 0, 0.0956, 0.25], ["Sn", "4c", 0, 0.7442, 0.25], ["Ge", "4c", 0, 0.4496, 0.25]], "relaxed_in": "r²SCAN", "starting_structure": "a calculated one from the Materials Project"}, "ground_state": {"method": "r²SCAN", "program": "our DFT code", "energy_above_hull_meV_per_atom": 0, "magnetic_order_without_4f_moments": "none"}, "notes_on_the_results": {"notes": ["In 10²¹ V/m², Vzz comes out as −3.25 (asymmetry 0.92) at Dy. That isn't given as a value, since the 4f electrons are frozen as a round shell, which leaves out their own gradient.", "By Löwdin's projections, Ge's p orbital along the axis of Vzz holds 1.12 electrons, and the two across it 0.87 each on average. These counts move charge from anions to cations, so they compare only between sites with like neighbours, and to about 0.03 electron. In our tests such counts followed large changes of a gradient, but not always those of about 10%.", "At Sn, a coarser mesh of k-points may change the gradient by up to a quarter, or by 0.04 × 10²¹ V/m² where it is small.", "Where the asymmetry is near 1, Vzz's sign and axis say little."]}, "run_times": {"this_property": ["Our DFT code, r²SCAN single point with electric field gradients, 2 runs (6 atoms): 11 s (1,404 k-points) and 17 s (2,750 k-points) on 16 vCPUs (AMD EPYC).", "Our DFT code, r²SCAN single point (6 atoms, 576 k-points): 25 s on 4 vCPUs (AMD EPYC).", "Together these used 9.1 vCPU-minutes."]}}